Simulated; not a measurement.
{"formula": "Tl3Ca2OsO6", "space_group": "C2/m", "property": "magnetic ground state among collinear orders", "method": {"name": "r²SCAN", "program": "dft", "known_error": "On insulators without a U in our tests, it told rightly whether a magnet has a net moment or is an antiferromagnet in 124 of 135, missed measured ordered moments by 0.4 μB on average, and gave an order to 9 of 22 that really have none. Its competing phases and elements may have used any of our builds. Put on one zero, their energies agreed within 0.13 meV per atom in nine of ten, but about one magnetic run in fifty ended in another state."}, "notes": ["The moments are spins alone, and a site's is that within a sphere whose radius is about 0.4 of its atom's shortest bond. That holds only a third to three quarters of a 4d or 5d ion's spin.", "A label such as O1 counts that element's sites, in the structure's order.", "The values with spin–orbit coupling rest on a further run, with no atom moved and the spins started along c. All the others leave it out.", "The ground state's two gaps alone don't show whether spin–orbit coupling has inverted the bands.", "The magnetic orders were compared without spin–orbit coupling, which is strong on Os, and can change which is lowest."], "caution": "Some of these results are doubtful; see the notes after them.", "values": {"magnetic_order": "antiferromagnetic", "kind_of_order_is_decided_in_this_method": true, "net_moment_μB_per_formula_unit": 0.0, "site_moments_μB": {"Os": [1.37, -1.37], "O1": [0.08, -0.08], "O2": [0.12, -0.12]}, "with_spin_orbit": {"sizes_of_spin_moments_μB": {"Os": 1.3}}, "without_it_on_the_same_k_points": {"sizes_of_spin_moments_μB": {"Os": 1.37}}, "list_of_orders": [{"order": "the ground state's order (spins opposed in 2/3 of the Os–Os pairs at 5.84 Å and all at 6.60 Å)", "energy_meV_per_magnetic_atom": -24}, {"order": "spins opposed in none of the Os–Os pairs at 5.84 Å and all at 6.60 Å", "energy_meV_per_magnetic_atom": -17.4}, {"order": "spins opposed in 2/3 of the Os–Os pairs at 5.84 Å and none at 6.60 Å", "energy_meV_per_magnetic_atom": -12.6}, {"order": "parallel spins", "energy_meV_per_magnetic_atom": 0}]}, "structure": {"cell": {"a": 5.84, "b": 10.112, "c": 6.594, "beta": 105.86}, "sites": [["Tl", "2a", 0, 0, 0], ["Tl", "4g", 0, 0.3329, 0], ["Ca", "4h", 0, 0.1673, 0.5], ["Os", "2d", 0, 0.5, 0.5], ["O", "4i", 0.2767, 0, 0.6856], ["O", "8j", 0.199, 0.3583, 0.6686]], "relaxed_in": "r²SCAN", "starting_structure": "a calculated one from the Alexandria database"}, "ground_state": {"method": "r²SCAN", "program": "dft", "energy_above_hull_meV_per_atom": 68}, "notes_on_the_results": {"notes": ["By their coarse meshes of k-points, the list's energies can be several meV off.", "Spins are opposed in 2/3 of the Os–Os pairs at 5.84 Å and in all at 6.59 Å.", "This is the lowest state found from seven collinear starts. The list's distances and energies, per Os, are from rougher runs with fewer k-points, on the structure relaxed from parallel spins. With the two compared states relaxed and with the full k-points, this state lies 24 meV per Os below parallel spins. The list leaves out further states, from −12.7 up. In the list, the state at 0 is a metal.", "Without a U, the gap in r²SCAN of a compound with moments on an open d shell can be several times too narrow."]}}